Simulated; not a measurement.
{"formula": "Pd13Cu3", "space_group": "Amm2", "property": "orbital make-up of the electronic states", "method": {"name": "r²SCAN, with Löwdin's projections of the states", "program": "our DFT code", "known_error": "In our tests on 61 crystals, our DFT code and VASP agreed within 0.05 eV on a centre and 1 point on a share nine times in ten, but another choice of orbitals often changes a share by 10 to 60% of itself, and typically moves a centre by 0.1 eV, or by 0.3 for an early metal's d and 0.7 for a metal's p."}, "notes": ["Our DFT code projects the states on free atoms' orbitals, made orthogonal by Löwdin's method, and our own script averages over energy, so counts and shares are approximate.", "A shell's centre is the mean energy of the middle 80% of its filled states, over all its element's atoms, and its marks are the means around their 10% and 90% points. Its count includes its share of the bonds, so a formally empty shell has one too.", "Energies are from the Fermi level, and states are counted down to −12 eV. A shell may have gaps between its marks, so its centre is a mean and needn't be a level. Weight in a distant band can pull a mark far out, and the centre too.", "Densities of states are of both spins, and are converged to about 5%, except beside narrow peaks and in dips. Those at the Fermi level are averaged over about 0.1 eV, so beside a steep edge they take in its tail.", "The rest of the states lies in shells that aren't named, such as most elements' outer s, or in no orbital, as between the atoms. Most metals' empty p shells aren't projected on, so their neighbours' counts and shares take in part of that weight."], "caution": "The crystal's structure or ground state is in some doubt; see the notes after the results.", "values": {"filled_shells": {"Pd 4d": {"electrons_per_atom": 9.3, "centre_eV": -2.57, "lower_mark_eV": -4.6, "upper_mark_eV": -0.5}, "Cu 3d": {"electrons_per_atom": 9.8, "centre_eV": -1.93, "lower_mark_eV": -3.5, "upper_mark_eV": -0.7}}, "states_at_the_fermi_level_per_eV_per_atom": 1.27, "mean_states_per_eV_per_atom_in_ranges_from_the_fermi_level": {"−1.5 to 0 eV": 1.95, "−0.3 to 0 eV": 1.72, "0 to 0.3 eV": 0.84, "0 to 1.5 eV": 0.39}, "shares_at_the_fermi_level_percent": {"Pd 4d": 87, "Cu 3d": 6, "the rest": 6}, "states_at_the_fermi_level_per_eV_per_atom_of_its_element": {"Pd 4d": 1.36, "Cu 3d": 0.42}}, "structure": {"cell": {"a": 7.697, "b": 7.722, "c": 7.737}, "sites": [["Pd", "2a", 0, 0, 0.0004], ["Pd", "2a", 0, 0, 0.4924], ["Pd", "2b", 0.5, 0, 0.0001], ["Pd", "4c", 0.2555, 0, 0.7442], ["Pd", "4d", 0, 0.2475, 0.2459], ["Pd", "4e", 0.5, 0.2412, 0.2492], ["Pd", "8f", 0.2536, 0.2473, 0.4963], ["Cu", "2b", 0.5, 0, 0.496], ["Cu", "4c", 0.2508, 0, 0.2477]], "relaxed_in": "r²SCAN", "starting_structure": "a calculated one from the Alexandria database"}, "ground_state": {"method": "r²SCAN", "program": "our DFT code", "energy_above_hull_meV_per_atom": 12, "magnetic_order": "ferromagnetic", "kind_of_order_is_decided_in_this_method": false}, "notes_on_the_results": {"notes": ["Within 1.5 eV of the Fermi level the density of states, per eV and atom and averaged over about 0.1 eV, is highest (2.27) at the lower end of that range. Within 1.5 eV of the Fermi level it is lowest (0.22) at +1.10 eV.", "The remaining notes are on the crystal's structure and ground state.", "The magnetic order is undecided, since the lowest states are too close to rank with confidence. DFT often gives a metal weak moments that the real one lacks, so this one's may not be real."]}, "run_times": {"this_property": ["Our DFT code, r²SCAN single point with density of states (16 atoms, 245 k-points, 1,296-point k-mesh for the density of states, spin-polarised): 2.7 min on 16 vCPUs (AMD EPYC)."]}}